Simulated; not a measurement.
{"formula": "Mg(NH3)2Br2", "space_group": "Pnma", "property": "electronic permittivity and Born charges", "method": {"name": "HSE06 perturbation theory, with the ions held, on the structure from r²SCAN+rVV10", "program": "dft", "known_error": "In our tests of HSE06 on 19 crystals without moments, the electronic permittivity was typically 2% from the measured one, and at worst 35% too low, but no tested crystal was molecular or hydrogen-bonded."}, "notes": ["The indices and the reflectance, at normal incidence, hold well below the gap and above the vibrations, and the polarisability is by Clausius and Mossotti's relation. A single permittivity is a mean over directions, and the single index and the reflectance follow from the mean electronic permittivity. The principal indices are listed lowest first, and the birefringence is their spread.", "Tensors have x along a and y in the plane of a and b, and a Born tensor is that of the atom at its site's listed position, with a row for each direction of the field. An element's sites are numbered in the structure's order.", "The structure's stability wasn't tested in HSE06.", "The remaining notes are on the crystal's structure and ground state.", "The gap in r²SCAN+rVV10 is typically 20 to 30% too narrow, by our tests."], "caution": "Some of these results are doubtful; see the notes after them.", "values": {"electronic_permittivity": 2.77, "refractive_index": 1.67, "principal_refractive_indices": [1.656, 1.657, 1.683], "birefringence": 0.027, "reflectance_below_the_gap": 0.062, "electronic_polarisability_Å3_per_formula_unit": 12.2, "electronic_permittivity_tensor": [[2.75, 0, 0], [0, 2.83, 0], [0, 0, 2.74]], "born_charges_e": [{"site": "Mg", "mean": 2.11, "tensor": [[1.91, 0, -0.27], [0, 2.53, 0], [-0.32, 0, 1.89]]}, {"site": "N1", "mean": -0.94, "tensor": [[-1.03, 0, 0.13], [0, -0.88, 0], [0.08, 0, -0.92]]}, {"site": "N2", "mean": -0.94, "tensor": [[-0.91, 0, -0.13], [0, -0.89, 0], [-0.11, 0, -1.0]]}, {"site": "H1", "mean": 0.32, "tensor": [[0.33, 0, -0.08], [0, 0.33, 0], [0, 0, 0.31]]}, {"site": "H2", "mean": 0.32, "tensor": [[0.31, 0, -0.02], [0, 0.34, 0], [0.05, 0, 0.3]]}, {"site": "H3", "mean": 0.34, "tensor": [[0.43, 0.08, 0], [0.01, 0.29, 0.09], [-0.03, 0.05, 0.31]]}, {"site": "H4", "mean": 0.34, "tensor": [[0.31, 0.03, 0.07], [0.08, 0.29, -0.01], [0.02, -0.09, 0.43]]}, {"site": "Br", "mean": -1.12, "tensor": [[-1.04, 0, 0.2], [-0.03, -1.29, -0.03], [0.23, -0.02, -1.03]]}]}, "structure": {"cell": {"a": 5.897, "b": 7.892, "c": 11.794}, "sites": [["Mg", "4c", 0.0018, 0.25, 0.0002], ["N", "4c", 0.2383, 0.25, 0.6236], ["N", "4c", 0.255, 0.25, 0.1291], ["H", "4c", 0.295, 0.25, 0.7051], ["H", "4c", 0.4172, 0.25, 0.0994], ["H", "8d", 0.1333, 0.1477, 0.6168], ["H", "8d", 0.2438, 0.1479, 0.1818], ["Br", "8d", 0.2227, 0.0017, 0.8857]], "relaxed_in": "r²SCAN+rVV10", "starting_structure": "a calculated one from the Materials Project"}, "ground_state": {"method": "r²SCAN+rVV10", "program": "dft", "energy_above_hull_meV_per_atom": 0, "magnetic_order": "none"}, "notes_on_the_results": {"notes": ["Those differ slightly, which adds to the error of any difference between the runs, and can by itself fail a check.", "The field's k-mesh was a little too coarse. So HSE06's response is corrected by two thirds of the change that r²SCAN shows from that mesh to a converged one, since HSE06's electronic permittivity changed by about that share in our tests. Uncorrected, the mean electronic permittivity is 2.75."]}, "run_times": {"this_property": ["HSE06 single point (44 atoms, 4 k-points): 11 s on 16 vCPUs (AMD EPYC).", "HSE06 DFPT permittivity and Born charges with their ground state (44 atoms, 4 k-points): 6.2 min on 16 vCPUs (AMD EPYC).", "r²SCAN DFPT permittivity and Born charges with their ground state (44 atoms, 4 k-points): 31 s on 16 vCPUs (Intel Xeon).", "r²SCAN DFPT permittivity and Born charges with their ground state (44 atoms, 16 k-points, further k-points of its own for the field's response): 27 s on 16 vCPUs (AMD EPYC).", "Together these used 1.9 vCPU-hours."]}}